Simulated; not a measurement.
{"material": "amorphous SiO₂/largely crystalline HfO₂ with an oxide layer of 50% Tb and 50% Tm", "family": "dipole layers between amorphous silica and largely crystalline hafnia", "design": {"dopant": "Tb", "codopant": "Tm", "share": 50}, "added_cations_1e14_per_cm2": {"Tb": 3.63, "Tm": 3.63}, "method": "Learned potentials made this structure. NEP89 quenched the two films, and PET-MAD relaxed them, and then, with every mass set to 25 u, melted the middle of the stack at 5000 K, held it at 3200 K for 4.5 ps, cooled it to 1400 K in 9 ps and then to 100 K, and relaxed it. r²SCAN in our DFT code at 500 eV (PAW, Γ point, dipole correction) then relaxed it for up to 12 steps, towards 0.12 eV/Å. Atoms tagged 0 stayed where the potentials put them, and those tagged 2 moved as one body. The undoped stacks' and crystalline oxides' values were calculated beforehand in our DFT code, with the same PAW files. A threshold shift is the vacuum step of a blank, which is the same stack with a layer of HfO₂, less this stack's. The learned potential is poor for open 4f shells, so it melted Y in place of Tb, and only the DFT relaxation tells the two apart. There Tb is trivalent, with its 4f electrons held in the core, so their levels are left out of the gap. The learned potential is poor for open 4f shells, so it melted Lu in place of Tm, and only the DFT relaxation tells the two apart. There Tm is trivalent, with its 4f electrons held in the core, so their levels are left out of the gap.", "check_against_measurements": "This method missed its check: for six elements, differences between mean shifts were 0.32 V off, where 0.25 was allowed and predicting no change gives 0.44. That supports a large change's direction, and not its size. The other quantities are unchecked. No measured shift was compared for Tb. No measured shift was compared for Tm.", "limits": "There is no silicon channel, gate metal or fixed charge, and the layer was put at the interface by hand. The potentials have no explicit long-range electrostatics. PET-MAD's energies favour large dipoles more than r²SCAN's do, so it probably exaggerates differences between layers. The slab's free faces can set its gap. The melt's height is fixed by an assumed volume for each oxide, which the added thickness mostly repeats.", "note": "This is one small glass. Its step scatters from glass to glass by 0.6 to 1.2 V, depending on the layer, so only the mean of many is a prediction. A state's shares are as our DFT code divides it among the atoms, and another division would give other shares.", "caution": "Some of these results are doubtful; see the notes after them.", "zero_of_the_shifts": "The blank only adds HfO₂ to HfO₂, which should shift nothing, yet its vacuum step lies 0.26 ± 0.05 V from that of the stack with no layer, for an unknown cause. So the zero of these shifts is unsure by about that much, and those from the blank were mostly more negative than the measured ones.", "threshold_shift_of_all_cells_V": {"mean": -0.295, "standard_error": 0.077, "cells": 128, "mean_from_the_stack_with_no_layer": -0.03}, "r2SCAN": {"vacuum_step_hafnia_less_silica_eV": -1.415, "slab_gap_eV": 3.735, "highest_filled_state_shares": {"O": 0.94, "Si": 0.03, "Hf": 0.02, "Tm": 0.01, "Tb": 0.0}, "lowest_empty_state_shares": {"O": 0.39, "Si": 0.0, "Hf": 0.61, "Tm": 0.0, "Tb": 0.0}, "threshold_shift_V": -0.007, "largest_force_left_eV_per_angstrom": 0.088, "dopants": {"Tb": {"effective_coordination_number": 5.61, "oxygen_bond_angstrom": 2.289, "share_of_its_oxygens_on_Si": 0.47, "share_of_its_oxygens_on_Hf": 0.58}, "Tm": {"effective_coordination_number": 4.94, "oxygen_bond_angstrom": 2.196, "share_of_its_oxygens_on_Si": 0.78, "share_of_its_oxygens_on_Hf": 0.28}}, "Si_O_Si_bridges": 38, "oxygens_on_one_Si": 20, "O_O_bonds": 0}, "structure_from_the_learned_potentials": {"cell_angstrom": [10.5, 10.5, 29.0], "elements": "O O Si O O O O O O Si Si O Si Si Si O O O Si O O O Si O O O Si Si O O Si O O O Si O Si O O Si O O O O O Si O Si O Si Si O O Si Si Si O O O O O Si O O O O Si Si O O O O Hf Hf O Hf O O Hf O Hf O O Hf Hf O Hf O Hf O O O O O O Hf O O O O O Hf O Hf O O Hf Hf O O Hf O O O O O O O O O Hf O O O O Hf O O Hf Hf Hf O O Hf O Hf Hf O O O O O Hf O O O Tm Tm Tb O O O O O O O Tm Tb O Tb Tb O O Tm", "tags": "10000100011111010100010000011110100100011101110110011100100100010010101011121212111122212122221111112211112121212221212212112212111122222222112211111111111111111111", "positions_angstrom": [[5.553, 4.509, 10.08], [2.27, 1.735, 8.277], [4.449, 5.534, 6.079], [8.019, 7.15, 5.087], [8.524, 3.012, 6.311], [7.431, 5.827, 15.204], [5.318, 6.712, 5.338], [0.569, 9.319, 8.527], [6.514, 10.289, 7.577], [2.73, 0.746, 9.473], [2.857, 7.456, 11.777], [5.707, 8.979, 9.548], [10.401, 3.524, 16.008], [0.961, 10.144, 11.719], [6.81, 8.898, 8.394], [8.326, 0.954, 14.296], [5.598, 1.404, 5.714], [8.341, 9.048, 9.058], [6.651, 0.181, 5.979], [6.735, 7.722, 7.284], [9.37, 0.597, 7.73], [4.562, 10.031, 11.872], [8.494, 4.187, 7.424], [1.124, 5.967, 8.202], [9.398, 8.479, 6.778], [2.342, 7.92, 7.056], [1.857, 1.486, 6.689], [9.566, 3.604, 10.117], [3.912, 1.466, 10.316], [1.224, 3.353, 15.134], [7.853, 2.312, 15.035], [7.057, 4.287, 8.124], [6.477, 5.218, 12.291], [2.818, 5.676, 5.985], [5.484, 4.293, 8.469], [9.099, 3.448, 14.918], [4.62, 2.615, 6.212], [8.17, 0.663, 5.542], [8.886, 5.684, 7.008], [5.504, 8.891, 11.162], [1.182, 0.637, 12.929], [7.107, 6.836, 10.256], [1.88, 10.378, 6.457], [4.458, 7.647, 11.38], [0.458, 4.432, 10.404], [0.908, 5.951, 9.866], [4.791, 5.529, 7.674], [7.411, 7.384, 14.62], [6.999, 9.303, 11.74], [1.972, 9.331, 7.69], [1.638, 6.504, 6.736], [9.254, 2.246, 10.925], [10.18, 4.876, 16.896], [6.862, 5.354, 10.715], [9.27, 1.555, 6.407], [6.573, 7.714, 5.665], [10.241, 6.942, 10.286], [0.367, 1.914, 6.13], [4.869, 4.063, 5.479], [6.102, 1.754, 11.843], [4.868, 2.918, 7.813], [9.285, 6.987, 6.125], [3.149, 9.836, 8.682], [8.336, 4.582, 10.747], [9.59, 3.572, 8.452], [6.321, 9.27, 5.192], [4.596, 1.123, 11.77], [9.541, 9.507, 8.034], [1.467, 0.46, 10.406], [3.066, 2.214, 5.892], [2.283, 6.349, 10.694], [0.346, 6.641, 5.734], [5.168, 4.176, 19.744], [8.291, 4.877, 19.587], [10.252, 0.362, 20.283], [3.245, 0.65, 22.376], [3.143, 7.954, 16.252], [8.495, 9.742, 21.897], [3.765, 7.038, 18.282], [6.743, 7.337, 23.911], [10.237, 1.648, 18.63], [10.029, 2.057, 16.682], [4.464, 4.811, 14.607], [4.934, 9.847, 19.742], [10.244, 5.898, 22.387], [3.241, 4.524, 23.861], [8.498, 3.233, 23.484], [8.098, 8.524, 15.49], [4.996, 8.485, 23.482], [6.624, 5.628, 20.361], [1.496, 7.014, 22.095], [4.993, 1.768, 22.091], [4.995, 7.016, 22.093], [3.242, 9.774, 23.844], [6.852, 4.215, 18.281], [1.392, 9.601, 19.872], [0.216, 8.378, 16.949], [3.548, 5.794, 20.07], [6.823, 0.051, 20.104], [8.769, 2.814, 19.252], [10.243, 7.336, 23.91], [3.245, 5.897, 22.388], [3.788, 1.886, 12.992], [1.81, 4.556, 19.734], [3.354, 3.193, 20.043], [0.838, 10.346, 15.33], [6.744, 5.9, 22.384], [7.015, 1.732, 18.598], [10.248, 2.083, 23.904], [6.264, 2.637, 20.175], [8.495, 8.488, 23.482], [8.624, 0.198, 18.08], [8.5, 4.492, 21.904], [1.499, 1.768, 22.085], [1.49, 9.739, 21.897], [10.364, 5.308, 20.022], [6.747, 9.78, 23.854], [3.184, 0.42, 20.208], [5.0, 9.74, 21.898], [10.249, 4.526, 23.862], [3.286, 1.857, 18.339], [3.245, 2.08, 23.911], [2.872, 8.828, 18.708], [1.861, 6.028, 18.268], [4.99, 4.49, 21.905], [4.994, 3.233, 23.486], [8.559, 6.727, 18.7], [6.745, 4.526, 23.856], [1.994, 9.568, 16.678], [4.157, 6.792, 14.886], [10.44, 6.687, 17.976], [4.443, 3.375, 17.795], [8.493, 7.017, 22.093], [10.247, 0.648, 22.378], [6.745, 2.086, 23.907], [1.495, 8.483, 23.482], [6.745, 0.651, 22.379], [3.247, 7.334, 23.913], [10.244, 9.778, 23.852], [8.496, 1.768, 22.091], [5.819, 7.675, 14.351], [7.171, 2.175, 16.499], [1.497, 3.232, 23.483], [1.495, 4.488, 21.902], [8.359, 7.12, 13.241], [9.83, 9.818, 11.634], [8.157, 0.758, 12.035], [2.095, 1.543, 14.512], [5.056, 3.716, 12.889], [1.256, 0.26, 18.226], [4.801, 6.127, 16.885], [6.779, 3.233, 14.2], [0.073, 8.165, 19.626], [5.345, 8.082, 19.064], [2.938, 6.907, 13.307], [1.334, 2.92, 18.615], [8.716, 7.957, 11.219], [8.316, 4.932, 13.411], [5.104, 0.778, 18.332], [8.51, 9.023, 19.686], [5.931, 4.34, 16.297], [1.859, 8.75, 11.756], [3.024, 0.902, 16.468], [9.331, 10.078, 15.981]]}, "structure_after_r2SCAN": {"cell_angstrom": [10.5, 10.5, 29.0], "elements": "O O Si O O O O O O Si Si O Si Si Si O O O Si O O O Si O O O Si Si O O Si O O O Si O Si O O Si O O O O O Si O Si O Si Si O O Si Si Si O O O O O Si O O O O Si Si O O O O Hf Hf O Hf O O Hf O Hf O O Hf Hf O Hf O Hf O O O O O O Hf O O O O O Hf O Hf O O Hf Hf O O Hf O O O O O O O O O Hf O O O O Hf O O Hf Hf Hf O O Hf O Hf Hf O O O O O Hf O O O Tm Tm Tb O O O O O O O Tm Tb O Tb Tb O O Tm", "tags": "10000100011111010100010000011110100100011101110110011100100100010010101011121212111122212122221111112211112121212221212212112212111122222222112211111111111111111111", "positions_angstrom": [[5.589, 4.492, 10.093], [2.27, 1.735, 8.277], [4.449, 5.534, 6.079], [8.019, 7.15, 5.087], [8.524, 3.012, 6.311], [7.761, 5.661, 15.028], [5.318, 6.712, 5.338], [0.569, 9.319, 8.527], [6.514, 10.289, 7.577], [2.76, 0.74, 9.45], [2.938, 7.406, 11.766], [5.705, 8.976, 9.535], [10.719, 3.352, 15.841], [1.028, 10.105, 11.694], [6.81, 8.898, 8.394], [8.649, 0.776, 14.099], [5.598, 1.404, 5.714], [8.34, 9.066, 9.058], [6.651, 0.181, 5.979], [6.735, 7.722, 7.284], [9.37, 0.597, 7.73], [4.6, 9.946, 11.841], [8.494, 4.187, 7.424], [1.124, 5.967, 8.202], [9.398, 8.479, 6.778], [2.342, 7.92, 7.056], [1.857, 1.486, 6.689], [9.64, 3.608, 10.092], [3.991, 1.418, 10.246], [1.557, 3.311, 14.986], [8.194, 2.144, 14.813], [7.057, 4.287, 8.124], [6.658, 5.219, 12.25], [2.818, 5.676, 5.985], [5.484, 4.293, 8.469], [9.412, 3.301, 14.759], [4.62, 2.615, 6.212], [8.17, 0.663, 5.542], [8.886, 5.684, 7.008], [5.563, 8.819, 11.144], [1.181, 0.669, 12.855], [7.143, 6.828, 10.148], [1.88, 10.378, 6.457], [4.537, 7.567, 11.347], [0.536, 4.411, 10.39], [0.977, 5.929, 9.853], [4.791, 5.529, 7.674], [7.692, 7.222, 14.486], [7.051, 9.224, 11.715], [1.972, 9.331, 7.69], [1.638, 6.504, 6.736], [9.337, 2.288, 10.952], [10.468, 4.613, 16.841], [6.932, 5.362, 10.658], [9.27, 1.555, 6.407], [6.573, 7.714, 5.665], [10.305, 6.907, 10.254], [0.367, 1.914, 6.13], [4.869, 4.063, 5.479], [6.208, 1.613, 11.682], [4.868, 2.918, 7.813], [9.285, 6.987, 6.125], [3.149, 9.836, 8.682], [8.412, 4.601, 10.66], [9.59, 3.572, 8.452], [6.321, 9.27, 5.192], [4.691, 1.021, 11.666], [9.541, 9.507, 8.034], [1.517, 0.436, 10.389], [3.066, 2.214, 5.892], [2.346, 6.332, 10.663], [0.346, 6.641, 5.734], [5.647, 3.915, 19.511], [8.778, 4.616, 19.313], [10.727, 0.09, 20.043], [3.749, 0.334, 22.138], [3.526, 7.697, 16.103], [8.998, 9.426, 21.659], [4.198, 6.794, 18.065], [7.247, 7.021, 23.672], [10.691, 1.389, 18.388], [10.467, 1.815, 16.422], [4.765, 4.612, 14.436], [5.417, 9.569, 19.498], [10.748, 5.582, 22.149], [3.744, 4.208, 23.623], [9.002, 2.917, 23.246], [8.382, 8.358, 15.368], [5.5, 8.169, 23.243], [7.126, 5.331, 20.13], [2.0, 6.698, 21.857], [5.497, 1.453, 21.852], [5.499, 6.7, 21.854], [3.746, 9.458, 23.606], [7.309, 3.966, 18.043], [1.88, 9.356, 19.641], [0.615, 8.158, 16.764], [4.02, 5.516, 19.842], [7.3, -0.22, 19.867], [9.232, 2.547, 19.008], [10.747, 7.02, 23.672], [3.748, 5.581, 22.149], [3.934, 1.797, 12.892], [2.282, 4.278, 19.496], [3.83, 2.919, 19.811], [1.258, 10.06, 15.096], [7.248, 5.584, 22.146], [7.468, 1.47, 18.351], [10.752, 1.768, 23.666], [6.726, 2.362, 19.926], [8.998, 8.172, 23.244], [9.087, -0.027, 17.837], [9.003, 4.176, 21.666], [2.002, 1.452, 21.847], [1.994, 9.424, 21.659], [10.852, 5.041, 19.819], [7.251, 9.464, 23.615], [3.669, 0.15, 19.982], [5.504, 9.425, 21.66], [10.753, 4.21, 23.624], [3.768, 1.602, 18.116], [3.748, 1.764, 23.672], [3.358, 8.599, 18.494], [2.317, 5.747, 18.033], [5.494, 4.174, 21.667], [5.498, 2.917, 23.248], [9.032, 6.523, 18.525], [7.249, 4.211, 23.617], [2.414, 9.339, 16.449], [4.467, 6.572, 14.706], [10.911, 6.474, 17.807], [4.886, 3.134, 17.564], [8.997, 6.701, 21.855], [10.75, 0.333, 22.139], [7.248, 1.77, 23.668], [1.999, 8.168, 23.244], [7.248, 0.335, 22.141], [3.751, 7.018, 23.675], [10.748, 9.462, 23.614], [9.0, 1.452, 21.853], [6.105, 7.512, 14.2], [7.54, 1.959, 16.271], [2.001, 2.917, 23.245], [1.999, 4.173, 21.664], [8.622, 6.999, 13.106], [9.913, 9.754, 11.546], [8.258, 0.689, 11.92], [2.321, 1.419, 14.388], [5.29, 3.588, 12.67], [1.681, -0.01, 17.991], [5.221, 5.918, 16.663], [7.13, 3.046, 13.934], [0.602, 7.884, 19.434], [5.807, 7.804, 18.837], [3.076, 6.801, 13.266], [1.792, 2.643, 18.392], [8.777, 7.917, 11.148], [8.623, 4.785, 13.184], [5.568, 0.509, 18.087], [9.004, 8.761, 19.44], [6.327, 4.138, 16.072], [1.95, 8.721, 11.78], [3.408, 0.689, 16.255], [9.73, 9.868, 15.743]]}, "notes_on_the_results": {"known_limit": "Where our DFT code holds a lanthanide's 4f shell in the core, it uses pslibrary's PAW files with an added f projector. That projector was set by agreement with VASP, so a repeat in VASP isn't wholly independent. "}, "run_times": ["melt and quench of 2 cells with the learned potential PET-MAD, 64 runs (164 atoms): 1,967 to 5,433 s each on 4 vCPUs (AMD EPYC, Intel Xeon).", "r²SCAN relaxation in our DFT code, 128 runs (164 atoms): 155 to 978 s each on 16 vCPUs (AMD EPYC, Intel Xeon).", "HSE06 single point in our DFT code, 4 runs (164 atoms): 608 to 1,750 s each on 16 vCPUs (AMD EPYC, Intel Xeon)."]}